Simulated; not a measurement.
{"formula": "BN", "space_group": "F-43m", "property": "doping limits", "method": {"name": "r²SCAN supercells of the charged native defects, at one k-point, corrected for their size, and set against HSE06's band edges, with the energies of some that come near setting a limit from a larger supercell of 280 atoms", "program": "VASP 6.6.1, with our DFT code for the band edges and the permittivity, and pydefect 0.10.1 for the correction", "known_error": "Where two crystals' limits differed by 0.75 eV or more, the one with the lower value had reached the higher measured carrier density in 26 of 26 p-type pairs, mostly against three oxides, and 36 of 47 n-type ones, and in wide gaps the limits can be too hopeful by 0.7 eV or more."}, "notes": ["The limits are from vacancies of B and N; interstitial B and N; the antisites N on B and B on N. Net charges are in brackets, with any spin. With its electrons paired, each is taken at its usual charges, or, if it has none, at growing charges of both signs, up to one that is too great for it, and beyond 4 only as far as its ions' full charges lead. Unpaired electrons are tried where one of those states has a level for them. A listed state needn't be the defect's stable one anywhere in the gap, and at a high charge may include carriers that the host traps beside it. The supercell has 128 atoms, and its images lie 10.2 Å apart. There, at one mean-value k-point, away from Γ, VASP relaxed 39 defect structures with PBEsol, and then, with r²SCAN, each defect's best at each charge that it held. A relaxation stops, often at its first step in the second functional, once it is predicted to gain under 4 meV more in the first or 8 meV in the second, and that gain is counted. One that runs out of steps may have up to 50 meV left. The size correction (after Kumagai and Oba) uses a static permittivity of 6.9.", "A limit is the Fermi level at which the first of these native defects costs nothing, and says nothing of whether a dopant dissolves or is shallow.", "The remaining notes are on the crystal's structure and ground state.", "The measured crystal that matches it was made under high pressure, and may be only metastable at normal pressure.", "A real form can lie above another if it is made at high pressure or temperature. DFT can also misrank two forms, as r²SCAN puts rutile above anatase, and hcp Co above bcc.", "The gap in r²SCAN is typically 20 to 30% too narrow, by our tests."], "structure": {"cell": {"a": 3.61}, "sites": [["B", "4a", 0, 0, 0], ["N", "4c", 0.25, 0.25, 0.25]], "relaxed_in": "r²SCAN", "starting_structure": "a measured one from the Crystallography Open Database"}, "values": {"host_band_gap_eV": 5.8, "p_type_limit_above_valence_band_eV": -0.36, "n_type_limit_below_conduction_band_eV": 0.08, "growth_for_these_limits": "the best for each doping"}, "ground_state": {"method": "r²SCAN", "program": "our DFT code", "energy_above_hull_meV_per_atom": 59, "magnetic_order": "none"}, "notes_on_the_results": {"notes": ["Aligned by the mean electrostatic potential, HSE06's valence-band top lies 0.70 eV below r²SCAN's, and its conduction-band bottom 0.12 eV above r²SCAN's, whose gap is 4.98 eV with the supercell's settings. The chemical potentials are bounded by the crystal's competing phases, calculated in our DFT code with r²SCAN at 0 K, and by N₂ at 1000 K and 1 bar, with free energies from CODATA and the NIST-JANAF tables. Any lower form of its own formula is ignored.", "With r²SCAN, VASP also relaxed the defects that come within 0.2 eV of setting a limit in a larger supercell, of 280 atoms whose images lie 13.0 Å apart, and corrected them likewise. That changed their energies by −0.30 eV for the N vacancy (3+) and −0.28 eV for the B vacancy (3−). The results include those changes, while the structures and the other defects' energies are the first cell's. The first cell alone gave a p-type limit of −0.46 eV and an n-type limit of −0.01 eV. In our tests, doubling the cell once more moved such defects' pinning levels by 0.03 eV on average, either way, and by 0.16 at most.", "p-type limit: −0.36 eV, counted from the valence-band top into the gap, and so inside the band. Only with the Fermi level there would the N vacancy (3+) cost nothing. In a gap this wide, the error in that edge leaves it open whether p-type doping is hindered. This is in the growth that favours p-type doping most, with chemical potentials, counted from the elements at 0 K, of −1.61 eV for B and −1.03 eV for N, in equilibrium with N₂ gas at 1000 K and 1 bar.", "In that growth, with the Fermi level at the valence-band top, the formation energies, in the order in which the donors would pin it, are 1.09 eV for the N vacancy (3+), 1.71 eV for the N vacancy (2+, spin 1/2), 4.64 eV for interstitial B (3+), 4.73 eV for N on B (2+), 2.40 eV for the N vacancy (+), 12.50 eV for interstitial N (3+), 8.67 eV for interstitial N (2+, spin 1/2), 9.26 eV for interstitial B (2+, spin 1/2), 6.17 eV for N on B (+, spin 1/2) and 8.92 eV for interstitial N (+). Where a defect costs more at a greater charge, by these energies it never takes that charge with the Fermi level in the gap. Around the N vacancy (3+), its 4 nearest B (at first 1.56 Å away) move about 0.35 Å outwards.", "n-type limit: 0.08 eV, counted from the conduction-band bottom into the gap. With the Fermi level there, the B vacancy (3−) costs nothing. The mean of this limit and that from DD-RSH-CAM's edge is too near zero to tell whether n-type doping is hindered. This is in the growth that favours n-type doping most, with chemical potentials, counted from the elements at 0 K, of 0.00 eV for B and −2.64 eV for N, in equilibrium with elemental B.", "In that growth, with the Fermi level at the conduction-band bottom, the formation energies, in the order in which the acceptors would pin it, are −0.24 eV for the B vacancy (3−), 0.63 eV for B on N (2−), 1.81 eV for the B vacancy (2−, spin 1/2), 4.92 eV for the N vacancy (3−), 2.27 eV for B on N (−, spin 1/2), 4.84 eV for the N vacancy (2−, spin 1/2), 4.51 eV for the N vacancy (−), 13.91 eV for interstitial N (3−), 14.57 eV for interstitial N (2−, spin 1/2) and 9.86 eV for interstitial N (−). Where a defect costs more at a greater charge, by these energies it never takes that charge with the Fermi level in the gap. Around the B vacancy (3−), its 4 nearest N (at first 1.56 Å away) move about 0.1 Å outwards.", "HSE06 often falls short in a gap this wide. DD-RSH-CAM, a hybrid whose exact exchange follows the crystal's screening in r²SCAN, puts the band edges 6.6 eV apart, by our DFT code and without spin–orbit coupling. With its edges in place of HSE06's, the same defects would give a p-type limit of 0.04 eV and an n-type limit of 0.44 eV. In our tests on four oxides and nitrides, published n-type limits lay within about 0.2 eV of DD-RSH-CAM's, and three p-type ones between the two hybrids'.", "The remaining notes are on the crystal's structure and ground state.", "The crystal lies 59 meV per atom above another structure of this formula, a measured one (COD 9008997) in space group P6_3/mmc, whose strongest bonds, judged by their lengths, form layers."]}, "run_times": {"this_property": ["Our DFT code, r²SCAN single point (2 atoms, 9×9×9 k-mesh): 5 s on 4 vCPUs (AMD EPYC).", "Our DFT code, HSE06 single point with band energies (2 atoms, 432 k-points, bands at 1 k-point): 8 s on 16 vCPUs (AMD EPYC).", "Our DFT code, r²SCAN single point with band energies (2 atoms, 11×11×11 k-mesh, bands at 4 k-points): 2 s on 4 vCPUs (Intel Xeon 6975P-C).", "Our DFT code, r²SCAN DFPT Γ-point phonons, permittivity and Born charges with their ground state (2 atoms, 9×9×9 k-mesh, 9×9×9 k-mesh for the density and further k-points of its own for the field's response): 5 s on 4 vCPUs (Intel Xeon 6975P-C).", "pydefect, finite-size charge corrections, 61 runs: 2 to 4 s each on 4 vCPUs, summing to 2.4 min.", "Our DFT code, r²SCAN DFPT permittivity and Born charges with their ground state (2 atoms, 9×9×9 k-mesh, 9×9×9 k-mesh for the density and further k-points of its own for the field's response): 4 s on 4 vCPUs (AMD EPYC).", "Our DFT code, RPA@r²SCAN dielectric matrix at one q-point with its ground state (2 atoms, 3×3×3 k-mesh, 106 empty bands, 150 eV screening cutoff): 1 s on 4 vCPUs (AMD EPYC).", "Our DFT code, DD-RSH-CAM single point (2 atoms, 432 k-points): 3 s on 16 vCPUs (AMD EPYC).", "Our DFT code, DD-RSH-CAM's screened stand-in single point with band energies (2 atoms, 432 k-points, bands at 1 k-point): 5 s on 16 vCPUs (AMD EPYC).", "Its runs, timed or not, include those on the perfect crystal, and any on an element, but not those behind its hull of competing phases."]}}